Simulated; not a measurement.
{"formula": "Ge", "crystal": "Ge", "space_group": "Fd-3m", "property": "how much a point defect lowers the lattice thermal conductivity", "of": {"defect": "Br on Ge's site", "site": "8a (0.125, 0.125, 0.125)", "charge": 1, "unpaired_electrons": 0, "guest's_distance_from_that_site_in_r²SCAN_Å": 0.0, "masses_amu": {"Br": 79.9, "Ge": 72.6}, "1e20_per_cm3_as_percent_of_the_atoms": 0.23}, "series": ["Defects on Ge's site in Ge, at a charge of +1, as scatterers of heat", "Br on Ge's site in Ge, at each charge, as a scatterer of heat", "Br on Ge's site in different crystals, at a charge of +1, as a scatterer of heat"], "method": {"programs": "VASP 6.6.1 for the forces, phono3py 4.13 for three-phonon scattering and the Boltzmann equation, FourPhonon 1.3 for four-phonon scattering, and our own scripts for the sum over the three lowest branches, isotope scattering (by Tamura's formula), relaxations, force constants and T-matrix", "steps": ["The defect's spin and starting structure were taken from a separate search of ours in VASP, among several structures. By that search's energies in r²SCAN, set against HSE06's band edges, this is its stable charge for Fermi levels from 0.03 to 0.41 eV above the valence-band top, in a gap of 0.76 eV.", "It was relaxed in r²SCAN in supercells of 64 and 216 sites, and from r²SCAN's structure in HSE06 and in PBEsol in 64, each at that method's own lattice constants, in a uniform background charge. Since one k-point can distort a defect in the small supercell, r²SCAN relaxed it there with 4 symmetric ones, and the force that one alone then leaves was taken out of the other two methods' relaxations. Its distances and stretching constants are given for the large supercell in r²SCAN, and for the small one in the other two.", "In each of those, force constants were calculated for the guest and its first neighbours, and for any far-moved or spin-bearing atoms and their neighbours, by moves of ±0.02 Å, with symmetry used for equivalent atoms. In r²SCAN's small supercell that was done for the nearest 17 atoms, out to about the second neighbours, and every method takes the outer ones' part from there. HSE06 and PBEsol take the change from the small supercell to the large one from r²SCAN. Further out, to about 11 Å, the change in the force constants comes from the defect's strain and the pure crystal's third-order constants.", "Each phonon's rate of scattering is the T-matrix's, which holds to all orders for one defect in an endless crystal (after Mingo and others, 2010). It's averaged over the defect's orientations, multiplied by the concentration, and added to the phonon's other rates. A rate that is given for a frequency is a weighted mean over the phonons within about 12% of it, each scaled to it as the fourth power (or within about 20% and as the square, for the pure crystal's). So near a sharp resonance it can be far from the rate at that very frequency. Mass and bonds interfere, so their separate parts don't add up to the whole. A resonance here is a frequency at which one scattering channel's phase shift rises through an odd multiple of π/2, where that channel scatters as strongly as it can. It may be sharp or very broad, and is counted only if the shift goes on by at least 0.1π before it falls back. The shifts are found with the crystal's spectrum smoothed over about 0.2% of its highest frequency, so a resonance that needs a sharper feature of that spectrum, such as a flat band's edge, isn't counted. In 200 tests on coarser grids of frequencies and wavevectors, 96% gave the same result within 3%. In the others the lowest resonance moved by up to 60%, or was found on only one grid.", "The pure crystal was relaxed in each method, at 0 K and with no thermal expansion. HSE06's was relaxed in r²SCAN with the hybrid's change in the forces and stress added, as found in a supercell of 64 atoms.", "Its harmonic force constants come from moving each atom by ±0.02 Å, in r²SCAN in a supercell of 216 atoms. HSE06's and PBEsol's are those, plus the method's own difference from r²SCAN in 64 atoms. Each supercell has one k-point, away from Γ, and a cutoff of 420 eV. The host's Ge has its d shell in the PAW core.", "Its third- and fourth-order constants were fitted to the forces in small, randomly shaken supercells, in r²SCAN and in PBEsol. HSE06 has no fit of its own. It takes r²SCAN's, with the third order multiplied by 1.01, the ratio of the two methods' cubic forces in one shaken supercell.", "The conductivity is the lattice's alone, with three-phonon, four-phonon and natural isotope scattering, and is a mean over directions unless one is named. Relaxation times were summed over a mesh of 29,791 wavevectors, except in the three lowest branches, which our own script summed over 6,000 distinct ones that crowd towards Γ. There the three- and four-phonon rates are interpolated, with the three-phonon ones near Γ calculated on meshes two and four times as fine. For longer waves than were calculated, both are taken to fall as the square of the frequency. What the full solution of the Boltzmann equation adds to the relaxation times' result was taken from a mesh of 9,261 wavevectors, and the tunnelling between branches was added."], "known_error": "This method missed our pass mark against measurements at 300 K. For 11 impurities that give few free carriers, r²SCAN's added thermal resistivity is typically off by a factor of 1.6, either way, where the mark was 1.5. The worst three are off by 2.5 to 3, and the conductivity itself typically by 22%. Of 21 pairs of their samples that differ clearly, 15 are in the right order. A twelfth impurity gave no result. It's much worse for dopants that give free carriers. For five in Si, 3C-SiC and GaN, the measured added resistivity is typically four times r²SCAN's, and can be far more, probably because the carriers' own scattering is left out. So these values aren't those of a crystal with that many free carriers. The change in the force constants is cut off beyond the nearest atoms, in every method alike. Against r²SCAN's own forces for a frozen sound wave, on ten dopants, that put the bonds' part of the scattering off by about 10% in the middle of the acoustic band, and by a typical factor of 1.5 (2.7 at worst) at the lowest frequencies tested, either way. Against published calculations of 12 defects, r²SCAN's added resistivity is within 40% for nine. For three shallow dopants it's about two to four times smaller than theirs, which we haven't explained."}, "results": {"r²SCAN": {"mean_conductivity_at_300_K_without_free_carriers_W_per_m_K": {"pure": 57.9, "1e17 per cm³": 57.8, "1e18 per cm³": 56.6, "1e19 per cm³": 49.4, "1e20 per cm³": 29.0, "1e21 per cm³": 9.91}, "defects_per_cm3_that_lower_it_by": {"a tenth": 5.9e+18, "half": 1e+20}, "with_1e20_defects_per_cm3": {"fall_at_300_K_percent": 50, "added_thermal_resistivity_at_300_K_m_K_per_kW": 17, "conductivity_at_300_K_with_part_of_the_scattering_W_per_m_K": {"the change of mass alone": 57.7, "the change of the bonds alone": 29.3}, "other_conductivities_W_per_m_K": {"at 200 K": {"pure": 90.7, "with_defects": 38.6}, "at 400 K": {"pure": 42.4, "with_defects": 23.5}, "at 600 K": {"pure": 27.0, "with_defects": 17.2}, "with boundaries that limit free paths to 20 nm, at 300 K": {"pure": 8.64, "with_defects": 6.36}, "with boundaries that limit free paths to 100 nm, at 300 K": {"pure": 19.9, "with_defects": 11.1}, "with boundaries that limit free paths to 1000 nm, at 300 K": {"pure": 37.5, "with_defects": 17.1}}, "below_which_half_of_the_heat_is_carried_by_relaxation_times_at_300_K": {"frequency_THz": {"pure": 1.7}, "free_path_nm": {"pure": 270}}, "mean_scattering_rates_of_phonons_at_300_K_per_ns": {"0.5 THz": {"by_their_mass_alone": 0.00011, "in_the_pure_crystal": 0.72}, "1 THz": {"by_their_mass_alone": 0.002, "in_the_pure_crystal": 3.2}, "1.5 THz": {"by_their_mass_alone": 0.015, "in_the_pure_crystal": 8.7}, "2 THz": {"by_their_mass_alone": 0.13, "in_the_pure_crystal": 21}, "3 THz": {"by_their_mass_alone": 0.32, "in_the_pure_crystal": 58}, "4 THz": {"by_their_mass_alone": 0.13, "in_the_pure_crystal": 55}}}, "lowest_resonance": {"frequency_THz": 1.5}, "the_guest's_neighbours": [{"to": "4 Ge", "distance_Å": 2.8, "stretching_constant_eV_per_Å2": 0.5}], "Ge's_neighbours_in_the_pure_crystal": [{"to": "4 Ge", "distance_Å": 2.46, "stretching_constant_eV_per_Å2": 6.8}], "principal_stiffnesses_against_moving_that_atom_alone_eV_per_Å2": {"Br": [1.3, 1.3, 1.3], "Ge in the pure crystal": [11.7, 11.7, 11.7]}}, "HSE06": {"mean_conductivity_at_300_K_without_free_carriers_W_per_m_K": {"pure": 63.6, "1e17 per cm³": 63.5, "1e18 per cm³": 62.1, "1e19 per cm³": 53.9, "1e20 per cm³": 31.5, "1e21 per cm³": 10.5}, "defects_per_cm3_that_lower_it_by": {"a tenth": 5.6e+18, "half": 9.7e+19}, "with_1e20_defects_per_cm3": {"fall_at_300_K_percent": 51, "added_thermal_resistivity_at_300_K_m_K_per_kW": 16, "conductivity_at_300_K_with_part_of_the_scattering_W_per_m_K": {"the change of mass alone": 63.4, "the change of the bonds alone": 31.7}, "other_conductivities_W_per_m_K": {"at 200 K": {"pure": 99.6, "with_defects": 41.8}, "at 400 K": {"pure": 46.5, "with_defects": 25.5}, "at 600 K": {"pure": 29.7, "with_defects": 18.7}, "with boundaries that limit free paths to 20 nm, at 300 K": {"pure": 8.86, "with_defects": 6.5}, "with boundaries that limit free paths to 100 nm, at 300 K": {"pure": 20.7, "with_defects": 11.4}, "with boundaries that limit free paths to 1000 nm, at 300 K": {"pure": 39.8, "with_defects": 17.9}}, "below_which_half_of_the_heat_is_carried_by_relaxation_times_at_300_K": {"frequency_THz": {"pure": 1.7}, "free_path_nm": {"pure": 320}}, "mean_scattering_rates_of_phonons_at_300_K_per_ns": {"0.5 THz": {"by_their_mass_alone": 0.00011, "in_the_pure_crystal": 0.64}, "1 THz": {"by_their_mass_alone": 0.0019, "in_the_pure_crystal": 2.8}, "1.5 THz": {"by_their_mass_alone": 0.014, "in_the_pure_crystal": 8.0}, "2 THz": {"in_the_pure_crystal": 18}, "3 THz": {"by_their_mass_alone": 0.33, "in_the_pure_crystal": 58}, "4 THz": {"by_their_mass_alone": 0.17, "in_the_pure_crystal": 53}}}, "lowest_resonance": {"frequency_THz": 1.6}, "the_guest's_neighbours": [{"to": "4 Ge", "distance_Å": 2.76, "stretching_constant_eV_per_Å2": 0.7}], "Ge's_neighbours_in_the_pure_crystal": [{"to": "4 Ge", "distance_Å": 2.46, "stretching_constant_eV_per_Å2": 7.2}], "principal_stiffnesses_against_moving_that_atom_alone_eV_per_Å2": {"Br": [1.3, 1.3, 1.3], "Ge in the pure crystal": [12.1, 12.1, 12.1]}}, "PBEsol": {"mean_conductivity_at_300_K_without_free_carriers_W_per_m_K": {"pure": 48.4, "1e17 per cm³": 48.3, "1e18 per cm³": 47.5, "1e19 per cm³": 42.1, "1e20 per cm³": 26.0, "1e21 per cm³": 9.36}, "defects_per_cm3_that_lower_it_by": {"a tenth": 7e+18, "half": 1.2e+20}, "with_1e20_defects_per_cm3": {"fall_at_300_K_percent": 46, "added_thermal_resistivity_at_300_K_m_K_per_kW": 18, "conductivity_at_300_K_with_part_of_the_scattering_W_per_m_K": {"the change of mass alone": 48.3, "the change of the bonds alone": 26.2}, "other_conductivities_W_per_m_K": {"at 200 K": {"pure": 77.1, "with_defects": 35.3}, "at 400 K": {"pure": 35.0, "with_defects": 20.7}, "at 600 K": {"pure": 21.8, "with_defects": 14.6}, "with boundaries that limit free paths to 20 nm, at 300 K": {"pure": 7.3, "with_defects": 5.45}, "with boundaries that limit free paths to 100 nm, at 300 K": {"pure": 16.0, "with_defects": 9.3}, "with boundaries that limit free paths to 1000 nm, at 300 K": {"pure": 30.3, "with_defects": 14.8}}, "below_which_half_of_the_heat_is_carried_by_relaxation_times_at_300_K": {"frequency_THz": {"pure": 1.4}, "free_path_nm": {"pure": 370}}, "mean_scattering_rates_of_phonons_at_300_K_per_ns": {"0.5 THz": {"by_their_mass_alone": 0.00014, "in_the_pure_crystal": 0.77}, "1 THz": {"by_their_mass_alone": 0.0028, "in_the_pure_crystal": 3.5}, "1.5 THz": {"by_their_mass_alone": 0.027, "in_the_pure_crystal": 12}, "2 THz": {"by_their_mass_alone": 0.23, "in_the_pure_crystal": 34}, "3 THz": {"by_their_mass_alone": 0.32, "in_the_pure_crystal": 80}, "4 THz": {"by_their_mass_alone": 0.085}}}, "lowest_resonance": {"frequency_THz": 1.5}, "the_guest's_neighbours": [{"to": "4 Ge", "distance_Å": 2.76, "stretching_constant_eV_per_Å2": 0.9}], "Ge's_neighbours_in_the_pure_crystal": [{"to": "4 Ge", "distance_Å": 2.47, "stretching_constant_eV_per_Å2": 6.6}], "principal_stiffnesses_against_moving_that_atom_alone_eV_per_Å2": {"Br": [1.5, 1.5, 1.5], "Ge in the pure crystal": [10.9, 10.9, 10.9]}}}, "structure": {"host": {"cell_in_Å": {"r²SCAN": {"a": 5.68}, "HSE06": {"a": 5.675}, "PBEsol": {"a": 5.701}}, "sites_in_r²SCAN": [["Ge", "8a", 0.125, 0.125, 0.125]], "origin_choice": 2, "starting_structure": "a measured one from the Crystallography Open Database"}, "the_guest's_place_in_r²SCAN_as_fractions_of_the_cell": [0.125, 0.125, 0.125], "nearby_atoms_in_r²SCAN_in_Å_from_the_guest_with_x_along_a_and_y_in_the_plane_of_a_and_b": [["Br", 0.0, 0.0, 0.0], ["Ge", 1.61, -1.61, 1.62], ["Ge", 1.61, 1.62, -1.61], ["Ge", -1.62, -1.61, -1.61], ["Ge", -1.62, 1.62, 1.62], ["Ge", 0.03, 2.88, 2.88], ["Ge", 0.03, -2.88, -2.88], ["Ge", -2.88, -2.88, 0.03], ["Ge", -2.88, -0.03, 2.88], ["Ge", 2.88, 2.88, 0.03], ["Ge", 2.88, -0.03, -2.88], ["Ge", -0.03, 2.88, -2.88], ["Ge", -2.88, 0.03, -2.88], ["Ge", -2.88, 2.88, -0.03], ["Ge", -0.03, -2.88, 2.88], ["Ge", 2.88, -2.88, -0.03], ["Ge", 2.88, 0.03, 2.88]]}, "notes": {"on all the methods": ["These values are for this defect alone, spread at random, with no clusters or precipitates. The higher concentrations may be far more than the crystal can dissolve.", "A charged defect comes with free carriers or with other defects that balance its charge, and their own scattering is left out, as is any heat that carriers conduct. For a shallow dopant, the free carriers can scatter more than the dopant does.", "Spin–orbit coupling is left out.", "In r²SCAN, the added resistivity at 1e20 per cm³ changes by 2.2% without the finest mesh of wavevectors, by relaxation times, and by 0.62% if the second neighbours' own force constants come from the strain alone.", "The pure crystal's band gap closes, or nearly so, at Γ in PBEsol. The supercells' k-points avoid Γ, and have a gap.", "The pure crystal's own force constants and scattering rates were calculated once beforehand, in 178 core-hours, which the runs below leave out.", "VASP prints its BRMIX warning once in a charged cell's first, rough run, since that starts from neutral atoms' density. That one is harmless."], "on r²SCAN": ["The guest is held so loosely that it would move by 0.17 Å (root mean square) along its softest direction at 300 K, against 0.08 Å in the pure crystal. Harmonic force constants describe that poorly, so these values are rough.", "Left free, it lost some of the symmetry of r²SCAN's structure in the small supercell, but gained only 17 meV by that. The single k-point lacks that symmetry too and is the likely cause, so it was relaxed again with the symmetry held, and that is the structure used."], "on HSE06": ["Left free, it lost some of the symmetry of r²SCAN's structure in the small supercell, but gained under 1 meV by that. The single k-point lacks that symmetry too and is the likely cause, so it was relaxed again with the symmetry held, and that is the structure used."], "on PBEsol": ["Left free, it lost some of the symmetry of r²SCAN's structure in the small supercell, but gained only 4 meV by that. The single k-point lacks that symmetry too and is the likely cause, so it was relaxed again with the symmetry held, and that is the structure used."]}, "run_times": ["r²SCAN relaxation in VASP, 3 runs (64 to 216 atoms): 411 to 1,408 s each on 32 vCPUs (AMD EPYC, Intel Xeon).", "r²SCAN relaxation in VASP (64 atoms): 111 s on 16 vCPUs (AMD EPYC).", "r²SCAN force constants in VASP, 3 runs (64 atoms): 608 to 2,708 s each on 16 vCPUs (AMD EPYC, Intel Xeon).", "the change in the force constants, and the supercell's stability, 7 runs: 1 to 3 s each on 4 vCPUs (AMD EPYC, Intel Xeon).", "r²SCAN force constants in VASP, 2 runs (216 atoms): 1,052 to 1,079 s each on 32 vCPUs (AMD EPYC, Intel Xeon).", "the T-matrix, and the Boltzmann equation in phono3py, 3 runs: 283 to 360 s each on 16 vCPUs (Intel Xeon).", "the scattering's phase shifts, for any resonances, 3 runs: 78 to 103 s each on 16 vCPUs (AMD EPYC, Intel Xeon).", "HSE06 relaxation in VASP, 2 runs (64 atoms): 303 to 475 s each on 16 vCPUs (AMD EPYC, Intel Xeon).", "HSE06 force constants in VASP, 2 runs (64 atoms): 1,087 to 1,541 s each on 16 vCPUs (AMD EPYC).", "PBEsol relaxation in VASP, 2 runs (64 atoms): 85 to 186 s each on 16 vCPUs (AMD EPYC, Intel Xeon).", "PBEsol force constants in VASP, 2 runs (64 atoms): 271 to 384 s each on 16 vCPUs (Intel Xeon)."]}